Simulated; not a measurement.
{"formula": "VCl2", "space_group": "P2/c", "property": "relaxed structure and ground state", "method": {"name": "LDA", "program": "dft", "in_general": "The crystal is relaxed with density functional theory in a plane-wave PAW code, using LDA, the local density approximation, with spin. DFT starts from a learned potential's guess (PET-MAD or PET-OMat) where that lies near the starting structure, and from the starting structure too where the guess goes far. A few collinear magnetic orders are tried wherever a moment survives, and the relaxation keeps the starting symmetry unless such an order lowers it. All this is at 0 K, for perfectly ordered crystals, without zero-point energy, spin–orbit coupling, a Hubbard U or long-range dispersion forces.", "caveats": ["Its PAW files were made for PBE, and in tests two programs' LDA formation energies typically differed by 0.01 eV per atom, and by 0.02 in oxides."]}, "caution": "Some of these results are doubtful; see the notes after them.", "values": {"volume_Å3_per_atom": 18.29, "density_g_per_cm3": 3.69, "formation_energy_eV_per_atom": -1.313, "band_gap_eV": 1.08, "least_direct_gap_eV": 1.16, "magnetic_order": "antiferromagnetic", "net_spin_moment_μB_per_formula_unit": 0.0, "largest_atomic_spin_moment_μB": 1.84}, "structure": {"cell": {"a": 5.891, "b": 3.282, "c": 5.676, "beta": 91.07}, "sites": [["V", "2e", 0, 0.2014, 0.25], ["Cl", "4g", 0.2434, 0.2854, 0.5846]], "relaxed_in": "LDA", "starting_structure": "a calculated one from the Materials Project", "before_relaxation": {"space_group": "P-3m1", "cell": {"a": 3.639, "c": 6.091}, "sites": [["V", "1a", 0, 0, 0], ["Cl", "2d", "1/3", "2/3", 0.2217]]}}, "measured": ["Measured at an unlisted temperature, in space group P-3m1: a = 3.600 Å and c = 5.830 Å (Acta Chemica Scandinavica 13, 2146, 1959; COD 1528165). The relaxed volume is 16.2% smaller. Only the cell is compared, since that entry's coordinates are uncertain. The relaxed crystal is less symmetric than the measured one: its cell's shape differs by strains of up to 7.0%. The measured crystal has half as many atoms in its primitive cell."], "notes_on_the_results": {"notes": ["Relaxed VCl₂: space group P2/c, 6 atoms in the primitive cell, 18.29 Å³ per atom, 3.69 g/cm³", "The crystal began in space group P-3m1 with 3 atoms in the primitive cell, and lost some of that symmetry.", "Neighbours: V has 6 Cl (2 at 2.35, 2 at 2.37 and 2 at 2.41 Å) and 2 V at 3.13 Å [VCl₆ octahedron, angles 83 to 97°]. Cl has 3 V (1 at 2.35, 1 at 2.37 and 1 at 2.41 Å).", "The strongest bonds, judged by their lengths, form layers, and the shortest contact between those is Cl–Cl at 3.49 Å.", "Formation energy: −1.313 eV per atom, from bcc V (space group Im-3m) and Cl₂ molecules.", "Magnetism: antiferromagnetic, with no net moment. Spins are opposed in all of the V–V pairs at 3.13 Å and in all at 3.28 Å. The spins form (110) layers 1.2 to 1.7 Å apart, two up and two down. The moments within atomic spheres, whose radii are about 0.4 of each atom's shortest bond and so grow with it, are V ±1.84 μB.", "This is the lowest state found from 18 collinear starts. On one structure from earlier in the search, far from the final one, rougher runs with fewer k-points give the states these energies in meV per V, by the share of V–V pairs that are opposed: this order (2/3 at 3.28 Å, 1/3 at 5.68 Å and all at 5.89 Å), −294; 2/3 at 3.28 Å, 2/3 at 5.68 Å and none at 5.89 Å, −263; 2/3 at 3.28 Å, 2/3 at 5.68 Å and all at 5.89 Å, −260; parallel, 0. With each relaxed and with the full k-points, this state lies 270 meV per V below parallel spins. The list leaves out further states, from +1.3 up. In the list, the states at −263, −260 and 0 are metals.", "By our own fit to the orders' energies, the V–V pairs at 3.28 Å favour opposed spins, yet this order has 1/3 of them parallel. So a non-collinear order, which this search leaves out, is likely to be lower on the undistorted crystal, although this order's distortion can make up for that.", "Band gap (LDA): 1.08 eV, indirect. The least direct gap is 1.16 eV. That is in the zone of the magnetic cell, which is twice as large as the crystal's primitive cell and folds its bands."]}, "run_times": {"this_calculation": ["LDA single point, 26 runs: from 3 s (6 atoms, 144 k-points, spin-polarised, light settings) to 22 s (12 atoms, 96 k-points, spin-polarised, light settings) on 4 vCPUs (Intel Xeon), summing to 2.6 min.", "LDA single point (12 atoms, 96 k-points, spin-polarised, light settings): 6 s on 16 vCPUs (AMD EPYC).", "LDA relaxation, 6 runs (spin-polarised): from 6 s (3 atoms, 384 k-points, 2 steps) to 19 s (6 atoms, 160 k-points, 2 steps) on 4 vCPUs (Intel Xeon), summing to 67 s.", "LDA relaxation, 6 runs (spin-polarised): from 4 s (6 atoms, 350 k-points, 2 steps) to 11 s (12 atoms, 48 k-points, 9 steps) on 16 vCPUs, summing to 41 s.", "LDA single point with band energies, 3 runs (12 atoms, 288 k-points, spin-polarised): from 9 s (bands at 92 k-points) to 10 s (bands at 37 k-points) on 16 vCPUs (AMD EPYC), summing to 28 s.", "Together these used 35 vCPU-minutes."]}}